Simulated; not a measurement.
{"pair": "C–I", "atomic_numbers": [6, 53], "series": ["Short-range repulsion between C and another atom", "Short-range repulsion between I and another atom"], "about": "The energy of two neutral atoms as they're pushed together, over that of the separate atoms in the same method. It sets how an ion scatters and slows in plasma etching, sputtering and implantation. Each value is that of the lowest electronic state found with the nuclei at rest. A real collision can be too fast to stay in that state, and can eject electrons, and in a solid the neighbours change the last few eV.", "method": "All-electron calculations in PySCF, spin-unrestricted, with scalar relativity (spin-free X2C), Gaussian nuclei, density fitting and no spin–orbit coupling. The basis is Dyall's uncontracted all-electron triple-zeta one, to which we added even-tempered diffuse functions, and d and f functions in its gaps. It has no counterpoise correction. Of the functionals, r²SCAN is the main one, and only ωB97M-V has a term for dispersion.", "search": "At each distance r²SCAN searched the spins and the numbers of filled σ, π, δ and φ orbitals, in the like double-zeta basis, with real orbitals and the symmetry C2v. It moved one electron at a time, tried the neighbouring distances' configurations and orbitals, and tried opposite spins on the two atoms. The other methods ranked up to twelve of its configurations within 2 eV of its lowest, in that basis. Its own lowest few and each of theirs were then run in the triple-zeta basis, where each method gives its lowest. They all start from r²SCAN's orbitals, so they can miss a state that it puts higher or lacks, as where Hartree–Fock would part the two spins further, or slide into another of the same symmetry. No solution's stability was tested, so one may be a saddle point, and too high. For each free atom, up to eight within 2 eV were run in every method. A d-block atom was also run from every high-spin filling of its s and d orbitals, and of their hybrids. Under about 100 eV, Hartree–Fock then made a like search of its own for the pair, and gives the lower of its two results. MP2 and CCSD(T) weren't run on that search's states.", "correlated_methods": "CCSD(T) is unrestricted MP2 in the triple-zeta basis, plus the difference between CCSD(T) and MP2 in the double-zeta one, without its highest empty orbitals. For the pair it's the lowest over the configurations that are lowest in r²SCAN, ωB97M-V or MP2. A run with an amplitude over 0.6 has broken down, and isn't counted, for the pair or for an atom. CCSD(T) also needs the same Hartree–Fock determinant in both bases. So under 100 eV it isn't given where a jump in the difference between their MP2 correlation energies suggests otherwise, as at about 0.2% of points. MP2 and CCSD(T) correlate the outer 31 of the 59 electrons, and are given only at distances where a gap still lies between those and the rest. In MP2 tests of four heavy pairs that freeze shallow shells, that raised the repulsion by up to 4% at 20 to 110 eV, and by up to 16% at a few eV.", "formulas": "ZBL, Kr–C and Molière aren't calculations of this pair. They're the general screened Coulomb formulas that simulators of sputtering and implantation use, with the last two on Firsov's screening length, as in SDTrimSP's manual (Mutzke et al., report IPP 2019-02).", "numerical_checks": "A sample of 89 pairs was searched again, about twice as widely. Atoms with open d shells are the hardest to search, and there is one such atom in 39 of those pairs, and two in 14. Of the sample's 1845 distances, the second search was over 0.05 eV lower at 5 (at worst by 0.08 eV, for Mg–La at 2.2 Å, or 4% of its energy of 2.11 eV), and the first at 4 (at worst by 0.12 eV, for Br–Zr at 2 Å, or 7.1% of its energy of -1.67 eV). At 24 test geometries of 12 pairs, a much finer grid, exact integrals on the same density, and dropping fewer nearly dependent functions each moved r²SCAN's repulsion by at most 0.004 eV, and at most 0.7%.", "lab_check": "This sort of pair hasn't been checked against measurements, which we have only for pairs of noble gases. Pairs of noble gases missed our check against 26 curves of 14 pairs, which were fitted to the scattering of fast beams between 1954 and 1974, and mostly come from one review (Leonas, Sov. Phys. Usp. 15, 266 (1973)). At the middles of those curves, from 0.4 to 78 eV, r²SCAN's closest approach is off by a mean 5.4% (the mark was 5%, the signed mean is +3.7% and the worst 13%), CCSD(T)'s by 5.4% and the ZBL formula's by 9.7%. In its changes between pairs, of a mean 0.61 Å, r²SCAN is off by 21% (the mark was a third), with the right sign in 219 of the 222 over 0.1 Å.", "doubts": ["Some of these results are doubtful; see the notes after them."], "free_atoms_in_r²SCAN": {"C": {"spin": 2, "highest_filled_level_eV": -6.57}, "I": {"spin": 1, "highest_filled_level_eV": -7.0}}, "energies_eV": [{"distance_Å": 0.15, "r²SCAN": 10403.8, "LDA": 10391.1, "PBE0": 10401.9, "ωB97M-V": 10404.7, "Hartree–Fock": 10415.8, "MP2": 10407.5, "CCSD(T)": 10409.0, "ZBL": 10514.1, "Kr–C": 10220.2, "Molière": 9811.9}, {"distance_Å": 0.2, "r²SCAN": 6048.5, "LDA": 6037.3, "PBE0": 6047.4, "ωB97M-V": 6049.8, "Hartree–Fock": 6061.4, "MP2": 6052.8, "CCSD(T)": 6054.1, "ZBL": 6031.5, "Kr–C": 5872.2, "Molière": 5689.7}, {"distance_Å": 0.25, "r²SCAN": 3757.7, "LDA": 3748.2, "PBE0": 3756.9, "ωB97M-V": 3758.7, "Hartree–Fock": 3768.4, "MP2": 3760.2, "CCSD(T)": 3761.4, "ZBL": 3758.3, "Kr–C": 3681.3, "Molière": 3634.9}, {"distance_Å": 0.3, "r²SCAN": 2474.4, "LDA": 2465.8, "PBE0": 2473.9, "ωB97M-V": 2475.4, "Hartree–Fock": 2484.4, "MP2": 2476.1, "CCSD(T)": 2477.4, "ZBL": 2475.9, "Kr–C": 2441.5, "Molière": 2478.8}, {"distance_Å": 0.35, "r²SCAN": 1722.0, "LDA": 1713.7, "PBE0": 1721.6, "ωB97M-V": 1723.1, "Hartree–Fock": 1730.9, "MP2": 1723.4, "CCSD(T)": 1724.7, "ZBL": 1699.7, "Kr–C": 1685.0, "Molière": 1769.8}, {"distance_Å": 0.4, "r²SCAN": 1249.0, "LDA": 1242.0, "PBE0": 1248.6, "ωB97M-V": 1250.3, "Hartree–Fock": 1256.8, "MP2": 1250.7, "CCSD(T)": 1251.5, "ZBL": 1204.9, "Kr–C": 1198.4, "Molière": 1305.9}, {"distance_Å": 0.45, "r²SCAN": 926.2, "LDA": 919.7, "PBE0": 925.9, "ωB97M-V": 927.6, "Hartree–Fock": 934.0, "MP2": 928.0, "CCSD(T)": 928.9, "ZBL": 876.6, "Kr–C": 873.0, "Molière": 987.1}, {"distance_Å": 0.5, "r²SCAN": 693.6, "LDA": 687.7, "PBE0": 693.4, "ωB97M-V": 695.0, "Hartree–Fock": 701.1, "MP2": 695.3, "CCSD(T)": 696.2, "ZBL": 651.6, "Kr–C": 648.6, "Molière": 759.7}, {"distance_Å": 0.6, "r²SCAN": 399.4, "LDA": 394.6, "PBE0": 399.3, "ωB97M-V": 400.5, "Hartree–Fock": 405.6, "MP2": 400.4, "CCSD(T)": 401.4, "ZBL": 378.8, "Kr–C": 375.6, "Molière": 467.5}, {"distance_Å": 0.7, "r²SCAN": 241.3, "LDA": 237.1, "PBE0": 241.1, "ωB97M-V": 242.0, "Hartree–Fock": 246.7, "MP2": 242.0, "CCSD(T)": 242.7, "ZBL": 231.9, "Kr–C": 228.7, "Molière": 297.9}, {"distance_Å": 0.8, "r²SCAN": 152.9, "LDA": 149.7, "PBE0": 152.8, "ωB97M-V": 153.6, "Hartree–Fock": 157.5, "MP2": 153.3, "CCSD(T)": 154.1, "ZBL": 147.5, "Kr–C": 144.7, "Molière": 194.3}, {"distance_Å": 0.9, "r²SCAN": 99.72, "LDA": 97.02, "PBE0": 99.65, "ωB97M-V": 100.4, "Hartree–Fock": 103.7, "MP2": 99.84, "CCSD(T)": 100.6, "ZBL": 96.65, "Kr–C": 94.34, "Molière": 128.9}, {"distance_Å": 1.0, "r²SCAN": 65.21, "LDA": 62.92, "PBE0": 65.15, "ωB97M-V": 65.88, "Hartree–Fock": 68.64, "MP2": 65.16, "CCSD(T)": 65.99, "ZBL": 64.86, "Kr–C": 62.94, "Molière": 86.6}, {"distance_Å": 1.1, "r²SCAN": 41.46, "LDA": 38.97, "PBE0": 41.17, "ωB97M-V": 41.54, "Hartree–Fock": 44.67, "MP2": 40.84, "CCSD(T)": 41.64, "ZBL": 44.4, "Kr–C": 42.76, "Molière": 58.79}, {"distance_Å": 1.2, "r²SCAN": 25.05, "LDA": 22.9, "PBE0": 24.81, "ωB97M-V": 25.11, "Hartree–Fock": 28.19, "MP2": 24.49, "CCSD(T)": 25.19, "ZBL": 30.93, "Kr–C": 29.46, "Molière": 40.25}, {"distance_Å": 1.3, "r²SCAN": 14.22, "LDA": 12.36, "PBE0": 14.04, "ωB97M-V": 14.3, "Hartree–Fock": 17.1, "MP2": 13.76, "CCSD(T)": 14.36, "ZBL": 21.87, "Kr–C": 20.53, "Molière": 27.75}, {"distance_Å": 1.4, "r²SCAN": 7.229, "LDA": 5.6, "PBE0": 7.094, "ωB97M-V": 7.332, "Hartree–Fock": 9.909, "MP2": 6.878, "CCSD(T)": 7.382, "ZBL": 15.69, "Kr–C": 14.44, "Molière": 19.25}, {"distance_Å": 1.5, "r²SCAN": 2.797, "LDA": 1.347, "PBE0": 2.703, "ωB97M-V": 2.938, "Hartree–Fock": 5.329, "MP2": 2.563, "CCSD(T)": 2.976, "ZBL": 11.4, "Kr–C": 10.23, "Molière": 13.42}, {"distance_Å": 1.6, "r²SCAN": 0.052, "LDA": -1.261, "PBE0": -0.008, "ωB97M-V": 0.234, "Hartree–Fock": 2.47, "MP2": -0.064, "CCSD(T)": 0.264, "ZBL": 8.383, "Kr–C": 7.287, "Molière": 9.394}, {"distance_Å": 1.8, "r²SCAN": -2.516, "LDA": -3.643, "PBE0": -2.524, "ωB97M-V": -2.257, "Hartree–Fock": -0.259, "MP2": -2.423, "CCSD(T)": -2.242, "ZBL": 4.682, "Kr–C": 3.754, "Molière": 4.658}, {"distance_Å": 2.0, "r²SCAN": -3.142, "LDA": -4.152, "PBE0": -3.107, "ωB97M-V": -2.82, "Hartree–Fock": -0.992, "MP2": -2.888, "CCSD(T)": -2.821, "ZBL": 2.716, "Kr–C": 1.963, "Molière": 2.339}], "closest_approach": {"about": "The turning point of a head-on collision with that energy in the centre-of-mass frame, by interpolating each method's energies.", "values": [{"energy_eV": 1, "distance_Å": {"r²SCAN": 1.559, "LDA": 1.511, "PBE0": 1.556, "ωB97M-V": 1.565, "Hartree–Fock": 1.678, "MP2": 1.552, "CCSD(T)": 1.567, "ZBL": 2.4, "Kr–C": 2.212, "Molière": 2.251}, "formulas'_errors_in_%_of_r²SCAN's_distance": {"ZBL": 54.0, "Kr–C": 41.9, "Molière": 44.4}, "of_the_methods_but_Hartree–Fock": {"spread_in_%_of_r²SCAN's_distance": 3.6, "against_ZBL": "all stop the atoms closer together"}}, {"energy_eV": 3, "distance_Å": {"r²SCAN": 1.494, "LDA": 1.455, "PBE0": 1.491, "ωB97M-V": 1.498, "Hartree–Fock": 1.577, "MP2": 1.487, "CCSD(T)": 1.499, "ZBL": 1.962, "Kr–C": 1.869, "Molière": 1.927}, "formulas'_errors_in_%_of_r²SCAN's_distance": {"ZBL": 31.3, "Kr–C": 25.1, "Molière": 29.0}, "of_the_methods_but_Hartree–Fock": {"spread_in_%_of_r²SCAN's_distance": 3.0, "against_ZBL": "all stop the atoms closer together"}}, {"energy_eV": 10, "distance_Å": {"r²SCAN": 1.355, "LDA": 1.33, "PBE0": 1.353, "ωB97M-V": 1.356, "Hartree–Fock": 1.398, "MP2": 1.349, "CCSD(T)": 1.357, "ZBL": 1.542, "Kr–C": 1.507, "Molière": 1.582}, "formulas'_errors_in_%_of_r²SCAN's_distance": {"ZBL": 13.8, "Kr–C": 11.2, "Molière": 16.8}, "of_the_methods_but_Hartree–Fock": {"spread_in_%_of_r²SCAN's_distance": 2.0, "against_ZBL": "all stop the atoms closer together"}}, {"energy_eV": 30, "distance_Å": {"r²SCAN": 1.165, "LDA": 1.151, "PBE0": 1.164, "ωB97M-V": 1.166, "Hartree–Fock": 1.187, "MP2": 1.161, "CCSD(T)": 1.166, "ZBL": 1.209, "Kr–C": 1.195, "Molière": 1.279}, "formulas'_errors_in_%_of_r²SCAN's_distance": {"ZBL": 3.7, "Kr–C": 2.5, "Molière": 9.7}, "of_the_methods_but_Hartree–Fock": {"spread_in_%_of_r²SCAN's_distance": 1.3, "against_ZBL": "all stop the atoms closer together"}}, {"energy_eV": 100, "distance_Å": {"r²SCAN": 0.899, "LDA": 0.893, "PBE0": 0.899, "ωB97M-V": 0.901, "Hartree–Fock": 0.909, "MP2": 0.9, "CCSD(T)": 0.901, "ZBL": 0.892, "Kr–C": 0.886, "Molière": 0.963}, "formulas'_errors_in_%_of_r²SCAN's_distance": {"ZBL": -0.8, "Kr–C": -1.5, "Molière": 7.1}, "of_the_methods_but_Hartree–Fock": {"spread_in_%_of_r²SCAN's_distance": 0.9, "against_ZBL": "all stop the atoms farther apart"}}, {"energy_eV": 300, "distance_Å": {"r²SCAN": 0.656, "LDA": 0.653, "PBE0": 0.655, "ωB97M-V": 0.656, "Hartree–Fock": 0.659, "MP2": 0.656, "CCSD(T)": 0.657, "ZBL": 0.646, "Kr–C": 0.644, "Molière": 0.698}, "formulas'_errors_in_%_of_r²SCAN's_distance": {"ZBL": -1.4, "Kr–C": -1.7, "Molière": 6.5}, "of_the_methods_but_Hartree–Fock": {"spread_in_%_of_r²SCAN's_distance": 0.6, "against_ZBL": "all stop the atoms farther apart"}}, {"energy_eV": 1000, "distance_Å": {"r²SCAN": 0.437, "LDA": 0.4358, "PBE0": 0.4369, "ωB97M-V": 0.4372, "Hartree–Fock": 0.4383, "MP2": 0.4373, "CCSD(T)": 0.4374, "ZBL": 0.4289, "Kr–C": 0.4282, "Molière": 0.4476}, "formulas'_errors_in_%_of_r²SCAN's_distance": {"ZBL": -1.9, "Kr–C": -2.0, "Molière": 2.4}, "of_the_methods_but_Hartree–Fock": {"spread_in_%_of_r²SCAN's_distance": 0.4, "against_ZBL": "all stop the atoms farther apart"}}, {"energy_eV": 3000, "distance_Å": {"r²SCAN": 0.2761, "LDA": 0.2757, "PBE0": 0.2761, "ωB97M-V": 0.2761, "Hartree–Fock": 0.2765, "MP2": 0.2762, "CCSD(T)": 0.2762, "ZBL": 0.2763, "Kr–C": 0.2742, "Molière": 0.2742}, "formulas'_errors_in_%_of_r²SCAN's_distance": {"ZBL": 0.1, "Kr–C": -0.7, "Molière": -0.7}, "of_the_methods_but_Hartree–Fock": {"spread_in_%_of_r²SCAN's_distance": 0.2, "against_ZBL": "all stop the atoms closer together"}}]}, "momentum_transfer_cross_section": {"about": "The classical scattering integral of 1 − cos θ over the impact area, at that energy in the centre-of-mass frame, by our own quadrature. A calculated curve counts only where it's positive, so the pair's attraction is left out. The nuclear stopping is the energy that the moving atom loses to one at rest, integrated over the impact area, and so is that area times half its loss in a head-on collision. It's for the elements' mean masses, and leaves out electronic stopping.", "values": [{"energy_eV": 100, "area_Å²": {"r²SCAN": 3.08, "LDA": 3.03, "PBE0": 3.08, "ωB97M-V": 3.09, "Hartree–Fock": 3.15, "MP2": 3.08, "CCSD(T)": 3.09, "ZBL": 3.03, "Kr–C": 2.99, "Molière": 3.51}, "formulas'_errors_in_%_of_r²SCAN's_area": {"ZBL": -1.7, "Kr–C": -3.0, "Molière": 13.7}, "nuclear_stopping": {"C on I": {"energy_in_the_laboratory_eV": 109, "eV_Å²": {"r²SCAN": 53.3, "ZBL": 52.4}}, "I on C": {"energy_in_the_laboratory_eV": 1157, "eV_Å²": {"r²SCAN": 563.0, "ZBL": 554.0}}}}, {"energy_eV": 300, "area_Å²": {"r²SCAN": 1.72, "LDA": 1.7, "PBE0": 1.72, "ωB97M-V": 1.72, "Hartree–Fock": 1.74, "MP2": 1.72, "CCSD(T)": 1.72, "ZBL": 1.66, "Kr–C": 1.64, "Molière": 1.95}, "formulas'_errors_in_%_of_r²SCAN's_area": {"ZBL": -3.6, "Kr–C": -4.4, "Molière": 13.4}, "nuclear_stopping": {"C on I": {"energy_in_the_laboratory_eV": 328, "eV_Å²": {"r²SCAN": 89.1, "ZBL": 85.9}}, "I on C": {"energy_in_the_laboratory_eV": 3470, "eV_Å²": {"r²SCAN": 941.0, "ZBL": 907.0}}}}, {"energy_eV": 1000, "area_Å²": {"r²SCAN": 0.802, "LDA": 0.798, "PBE0": 0.802, "ωB97M-V": 0.804, "Hartree–Fock": 0.808, "MP2": 0.804, "CCSD(T)": 0.805, "ZBL": 0.767, "Kr–C": 0.765, "Molière": 0.87}, "formulas'_errors_in_%_of_r²SCAN's_area": {"ZBL": -4.4, "Kr–C": -4.7, "Molière": 8.4}, "nuclear_stopping": {"C on I": {"energy_in_the_laboratory_eV": 1095, "eV_Å²": {"r²SCAN": 139.0, "ZBL": 133.0}}, "I on C": {"energy_in_the_laboratory_eV": 11566, "eV_Å²": {"r²SCAN": 1470.0, "ZBL": 1400.0}}}}, {"energy_eV": 3000, "area_Å²": {"r²SCAN": 0.345, "LDA": 0.344, "PBE0": 0.345, "ωB97M-V": 0.345, "Hartree–Fock": 0.346, "MP2": 0.345, "CCSD(T)": 0.345, "ZBL": 0.339, "Kr–C": 0.337, "Molière": 0.353}, "formulas'_errors_in_%_of_r²SCAN's_area": {"ZBL": -1.6, "Kr–C": -2.4, "Molière": 2.3}, "nuclear_stopping": {"C on I": {"energy_in_the_laboratory_eV": 3284, "eV_Å²": {"r²SCAN": 179.0, "ZBL": 176.0}}, "I on C": {"energy_in_the_laboratory_eV": 34697, "eV_Å²": {"r²SCAN": 1890.0, "ZBL": 1860.0}}}}]}, "electronic_states": {"about": "In r²SCAN. The screening is the energy as a share of the bare nuclei's repulsion. The spin is the excess of electrons with one spin over those with the other, or 2S. Where S² is well over S(S + 1), the determinant mixes several spin states, and its spin needn't be the true ground state's. Other methods' spins are given where their lowest configuration's differs. A dipole is positive if the second atom's end is. The next configuration's energy is over the lowest's, and is given only where one that was run lies within 1 eV. It has to differ in its numbers of σ, π, δ or φ electrons, or of doubly filled orbitals.", "values": [{"distance_Å": 0.15, "screening": 0.341, "electrons": "24 σ, 27 π, 8 δ", "spin": 1, "S²": 0.79, "highest_filled_level_eV": -0.79, "dipole_D": -2.52, "spin_in_other_methods": {"Hartree–Fock": 3}, "starts_tried": 13}, {"distance_Å": 0.2, "screening": 0.264, "electrons": "24 σ, 27 π, 8 δ", "spin": 1, "S²": 0.75, "highest_filled_level_eV": -3.38, "dipole_D": -2.09, "starts_tried": 8}, {"distance_Å": 0.25, "screening": 0.205, "electrons": "24 σ, 27 π, 8 δ", "spin": 1, "S²": 0.76, "highest_filled_level_eV": -3.99, "dipole_D": -2.37, "starts_tried": 7}, {"distance_Å": 0.3, "screening": 0.162, "electrons": "24 σ, 27 π, 8 δ", "spin": 1, "S²": 0.76, "highest_filled_level_eV": -3.42, "dipole_D": -2.79, "starts_tried": 8}, {"distance_Å": 0.35, "screening": 0.132, "electrons": "24 σ, 27 π, 8 δ", "spin": 1, "S²": 0.76, "highest_filled_level_eV": -1.97, "dipole_D": -3.72, "spin_in_other_methods": {"Hartree–Fock": 3}, "starts_tried": 11}, {"distance_Å": 0.4, "screening": 0.109, "electrons": "25 σ, 26 π, 8 δ", "spin": 3, "S²": 3.75, "highest_filled_level_eV": -3.12, "dipole_D": 2.68, "starts_tried": 12}, {"distance_Å": 0.45, "screening": 0.091, "electrons": "25 σ, 26 π, 8 δ", "spin": 3, "S²": 3.75, "highest_filled_level_eV": -3.15, "dipole_D": 2.6, "starts_tried": 16}, {"distance_Å": 0.5, "screening": 0.0757, "electrons": "25 σ, 26 π, 8 δ", "spin": 3, "S²": 3.75, "highest_filled_level_eV": -2.93, "dipole_D": 2.81, "starts_tried": 16}, {"distance_Å": 0.6, "screening": 0.0523, "electrons": "25 σ, 26 π, 8 δ", "spin": 3, "S²": 3.75, "highest_filled_level_eV": -2.57, "dipole_D": 1.58, "next_configuration_eV": 0.95, "starts_tried": 16}, {"distance_Å": 0.7, "screening": 0.0369, "electrons": "24 σ, 27 π, 8 δ", "spin": 1, "S²": 0.76, "highest_filled_level_eV": -2.01, "dipole_D": -2.17, "spin_in_other_methods": {"Hartree–Fock": 3}, "next_configuration_eV": 0.25, "starts_tried": 16}, {"distance_Å": 0.8, "screening": 0.0267, "electrons": "25 σ, 26 π, 8 δ", "spin": 3, "S²": 3.76, "highest_filled_level_eV": -2.7, "dipole_D": -1.8, "spin_in_other_methods": {"LDA": 1, "ωB97M-V": 1}, "next_configuration_eV": 0.21, "starts_tried": 14}, {"distance_Å": 0.9, "screening": 0.0196, "electrons": "25 σ, 26 π, 8 δ", "spin": 3, "S²": 3.76, "highest_filled_level_eV": -3.94, "dipole_D": -0.83, "starts_tried": 12}, {"distance_Å": 1.0, "screening": 0.0142, "electrons": "25 σ, 26 π, 8 δ", "spin": 3, "S²": 3.76, "highest_filled_level_eV": -3.92, "dipole_D": -0.47, "spin_in_other_methods": {"LDA": 1, "MP2": 1}, "next_configuration_eV": 0.56, "starts_tried": 12}, {"distance_Å": 1.1, "screening": 0.00996, "electrons": "26 σ, 25 π, 8 δ", "spin": 1, "S²": 0.76, "highest_filled_level_eV": -3.85, "dipole_D": 2.62, "spin_in_other_methods": {"Hartree–Fock": 3}, "next_configuration_eV": 0.28, "starts_tried": 11}, {"distance_Å": 1.2, "screening": 0.00656, "electrons": "26 σ, 25 π, 8 δ", "spin": 1, "S²": 0.76, "highest_filled_level_eV": -3.85, "dipole_D": 3.17, "next_configuration_eV": 0.72, "starts_tried": 10}, {"distance_Å": 1.3, "screening": 0.00404, "electrons": "26 σ, 25 π, 8 δ", "spin": 1, "S²": 0.76, "highest_filled_level_eV": -3.93, "dipole_D": 3.46, "next_configuration_eV": 0.92, "starts_tried": 9}, {"distance_Å": 1.4, "screening": 0.00221, "electrons": "26 σ, 25 π, 8 δ", "spin": 1, "S²": 0.76, "highest_filled_level_eV": -4.06, "dipole_D": 3.55, "starts_tried": 9}, {"distance_Å": 1.5, "screening": 0.000916, "electrons": "26 σ, 25 π, 8 δ", "spin": 1, "S²": 0.76, "highest_filled_level_eV": -4.23, "dipole_D": 3.48, "starts_tried": 9}, {"distance_Å": 1.6, "screening": 1.83e-05, "electrons": "26 σ, 25 π, 8 δ", "spin": 1, "S²": 0.76, "highest_filled_level_eV": -4.42, "dipole_D": 3.3, "starts_tried": 8}, {"distance_Å": 1.8, "screening": -0.000989, "electrons": "26 σ, 25 π, 8 δ", "spin": 1, "S²": 0.76, "highest_filled_level_eV": -4.88, "dipole_D": 2.68, "starts_tried": 8}, {"distance_Å": 2.0, "screening": -0.00137, "electrons": "26 σ, 25 π, 8 δ", "spin": 1, "S²": 0.76, "highest_filled_level_eV": -5.39, "dipole_D": 1.89, "starts_tried": 10}]}, "convergence_with_the_basis": [{"distance_Å": 0.3, "r²SCAN_eV": {"double_zeta": 2486.0, "triple_zeta": 2474.4, "quadruple_zeta": 2473.2}, "triple_over_quadruple_in_%": 0.1}, {"distance_Å": 0.7, "r²SCAN_eV": {"double_zeta": 244.7, "triple_zeta": 241.3, "quadruple_zeta": 240.9}, "triple_over_quadruple_in_%": 0.2}, {"distance_Å": 1.2, "r²SCAN_eV": {"double_zeta": 25.61, "triple_zeta": 25.05, "quadruple_zeta": 24.97}, "triple_over_quadruple_in_%": 0.3}, {"distance_Å": 1.5, "r²SCAN_eV": {"double_zeta": 3.019, "triple_zeta": 2.797, "quadruple_zeta": 2.774}, "triple_over_quadruple_in_%": 0.8}], "against_VASP": {"about": "How close VASP's PAW files can come. These are other runs than those above: r²SCAN without spin and with Fermi smearing of 0.3 eV, for the pair and its atoms, so that both codes treat spin and occupations alike. The values are free energies. VASP had its PBE-made files, a cubic box of 11 Å and the stated cutoff. Its error is against PySCF with all electrons, and includes those of its frozen cores, its overlapping spheres, its cutoff and its box, and that of PySCF's basis. The box's reached 3.5% in tests with Cs, at 3 eV. VASP's error is given as a percentage only where the all-electron repulsion is over 3 eV. A null is a run that didn't converge or finish, as VASP's may not where its spheres overlap far.", "values": [{"distance_Å": 0.7, "all_electrons_eV": 240.3, "VASP_eV": {"C and I at 400 eV": 178.4, "C_h_GW and I_sv_GW at 900 eV": 225.1}, "error_in_%": {"C and I at 400 eV": -25.8, "C_h_GW and I_sv_GW at 900 eV": -6.3}}, {"distance_Å": 0.8, "all_electrons_eV": 152.1, "VASP_eV": {"C and I at 400 eV": 125.8, "C_h_GW and I_sv_GW at 900 eV": 146.7}, "error_in_%": {"C and I at 400 eV": -17.3, "C_h_GW and I_sv_GW at 900 eV": -3.5}}, {"distance_Å": 0.9, "all_electrons_eV": 99.61, "VASP_eV": {"C and I at 400 eV": 87.29, "C_h_GW and I_sv_GW at 900 eV": 98.38}, "error_in_%": {"C and I at 400 eV": -12.4, "C_h_GW and I_sv_GW at 900 eV": -1.2}}, {"distance_Å": 1.0, "all_electrons_eV": 64.75, "VASP_eV": {"C and I at 400 eV": 58.81, "C_h_GW and I_sv_GW at 900 eV": 64.71}, "error_in_%": {"C and I at 400 eV": -9.2, "C_h_GW and I_sv_GW at 900 eV": -0.1}}, {"distance_Å": 1.1, "all_electrons_eV": 40.54, "VASP_eV": {"C and I at 400 eV": 37.96, "C_h_GW and I_sv_GW at 900 eV": 40.59}, "error_in_%": {"C and I at 400 eV": -6.4, "C_h_GW and I_sv_GW at 900 eV": 0.1}}, {"distance_Å": 1.2, "all_electrons_eV": 24.14, "VASP_eV": {"C and I at 400 eV": 23.13, "C_h_GW and I_sv_GW at 900 eV": 24.13}, "error_in_%": {"C and I at 400 eV": -4.2, "C_h_GW and I_sv_GW at 900 eV": -0.1}}, {"distance_Å": 1.3, "all_electrons_eV": 13.32, "VASP_eV": {"C and I at 400 eV": 12.97, "C_h_GW and I_sv_GW at 900 eV": 13.29}, "error_in_%": {"C and I at 400 eV": -2.6, "C_h_GW and I_sv_GW at 900 eV": -0.2}}, {"distance_Å": 1.4, "all_electrons_eV": 6.346, "VASP_eV": {"C and I at 400 eV": 6.247, "C_h_GW and I_sv_GW at 900 eV": 6.315}, "error_in_%": {"C and I at 400 eV": -1.6, "C_h_GW and I_sv_GW at 900 eV": -0.5}}, {"distance_Å": 1.5, "all_electrons_eV": 1.939, "VASP_eV": {"C and I at 400 eV": 1.92, "C_h_GW and I_sv_GW at 900 eV": 1.913}}, {"distance_Å": 1.6, "all_electrons_eV": -0.774, "VASP_eV": {"C and I at 400 eV": -0.782, "C_h_GW and I_sv_GW at 900 eV": -0.796}}, {"distance_Å": 1.8, "all_electrons_eV": -3.267, "VASP_eV": {"C and I at 400 eV": -3.294, "C_h_GW and I_sv_GW at 900 eV": -3.281}}, {"distance_Å": 2.0, "all_electrons_eV": -3.811, "VASP_eV": {"C and I at 400 eV": -3.837, "C_h_GW and I_sv_GW at 900 eV": -3.819}}]}, "notes_on_the_results": {"doubts": ["At 0.15 Å a coupled-cluster amplitude is over 0.25, so one determinant describes the pair poorly, and MP2 and CCSD(T) are less sure there.", "At 0.15 Å the outermost electron's level is bound by under 1 eV, if at all, so the basis may hold it too tightly."]}, "run_times": ["a free atom's levels in PySCF, in r²SCAN and then Hartree–Fock, to choose its frozen core, 2 runs (1 atoms): 2 to 10 s each on 16 vCPUs (AMD EPYC).", "all-electron runs of a free atom in PySCF: a search of its configurations in r²SCAN, and then LDA, PBE0, ωB97M-V, Hartree–Fock, MP2 and CCSD(T), 2 runs (1 atoms): 6 to 36 s each on 16 vCPUs (AMD EPYC, Intel Xeon).", "all-electron runs of the pair at each distance in PySCF: a search of its configurations in r²SCAN, and then LDA, PBE0, ωB97M-V, Hartree–Fock, MP2 and CCSD(T) (2 atoms): 3,140 s on 32 vCPUs (AMD EPYC).", "a search of the pair's configurations, in all-electron Hartree–Fock in PySCF (2 atoms): 334 s on 16 vCPUs (AMD EPYC).", "all-electron r²SCAN single points without spin in PySCF, of the pair and its atoms (2 atoms): 47 s on 16 vCPUs (AMD EPYC)."]}